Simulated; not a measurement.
{"formula": "Ba2SrZn3F12", "space_group": "R-3m", "property": "effective masses", "method": {"name": "r²SCAN without spin–orbit coupling or phonons, as the bare bands' conductivity masses, averaged over each edge's carriers at 300 K", "program": "The DFT code and BoltzTraP2 26.3.1", "known_error": "In our tests against HSE06 with spin–orbit coupling, r²SCAN's mean masses were 8% off for the electrons of 12 semiconductors and 13% off for the holes of nine, which were mostly too light."}, "notes": ["A carrier's mass is the harmonic mean over directions.", "The distance to the next band is the least at one k-point, among the states within 0.1 eV of the edge.", "Values are capped at 50 mₑ. A heavier mass is only rough, and the interpolation's noise can make it far too light.", "Coordinates of k are in the reciprocal axes of the conventional cell.", "The remaining notes are on the crystal's structure and ground state.", "The gap of a halide in r²SCAN is typically 25 to 35% too narrow, by our tests."], "values": {"electron_mass_mₑ": 0.52, "electron_masses_by_direction_mₑ": {"in the ab plane": 0.51, "along c": 0.53}, "electron_density_of_states_mass_mₑ": 0.51, "effective_density_of_conduction_states_at_300_K_per_cm3": 9.2e+18, "conduction_bottom_at": "Γ", "distance_to_the_next_conduction_band_eV": 1.47, "hole_mass_mₑ": 2.2, "hole_masses_by_direction_mₑ": {"in the ab plane": 1.5, "along c": "over 50"}, "hole_density_of_states_mass_mₑ": 4.7, "effective_density_of_valence_states_at_300_K_per_cm3": 2.6e+20, "valence_top_at": "zone-boundary point k = (0, 0, 1.5)", "distance_to_the_next_valence_band_eV": 0.19}, "structure": {"cell": {"a": 7.326, "c": 16.878}, "sites": [["Ba", "6c", 0, 0, 0.3885], ["Sr", "3a", 0, 0, 0], ["Zn", "9d", 0.5, 0, 0.5], ["F", "18h", 0.1363, 0.8637, 0.1372], ["F", "18h", 0.141, 0.859, 0.7153]], "relaxed_in": "r²SCAN", "starting_structure": "a calculated one from the Alexandria database"}, "ground_state": {"method": "r²SCAN", "program": "dft", "energy_above_hull_meV_per_atom": 70, "magnetic_order": "none"}, "notes_on_the_results": {"notes": ["The valence band comes within 0.02 eV of its top at Γ too.", "Holes, whose edge lies at the zone-boundary point k = (0, 0, 1.5): 1.46 mₑ in the ab plane and 2100 along c, with a harmonic mean of 2.18. Their band comes within 0.02 eV of that edge at Γ, where the gap counts as direct. Their density-of-states mass, with all bands and valleys, is 4.72 mₑ. At the edge's own wavevector, the next band lies 0.37 eV lower. Among the states within 0.1 eV of the edge, that vertical distance falls to about 0.19 eV."]}, "run_times": {"this_property": ["r²SCAN single point with band energies (18 atoms, 50 k-points, bands at 32 k-points): 17 s on 4 vCPUs (AMD EPYC).", "r²SCAN single point with band energies, 4 runs (18 atoms, 50 k-points): from 14 s (bands at 126 k-points) to 33 s (bands at 320 k-points) on 16 vCPUs (AMD EPYC), summing to 87 s.", "BoltzTraP2, band interpolation and Boltzmann transport (18 atoms, 4 bands, 258 irreducible k-points): 4 s on 4 vCPUs (AMD EPYC).", "Together these used 25 vCPU-minutes."]}}